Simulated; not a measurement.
{"formula": "AgZn5Al4", "space_group": "C2/m", "property": "orbital make-up of the electronic states", "method": {"name": "r²SCAN, with Löwdin's projections of the states", "program": "our DFT code", "known_error": "In our tests on 61 crystals, our DFT code and VASP agreed within 0.05 eV on a centre and 1 point on a share nine times in ten, but another choice of orbitals often changes a share by 10 to 60% of itself, and typically moves a centre by 0.1 eV, or by 0.3 for an early metal's d and 0.7 for a metal's p."}, "notes": ["Our DFT code projects the states on free atoms' orbitals, made orthogonal by Löwdin's method, and our own script averages over energy, so counts and shares are approximate.", "A shell's centre is the mean energy of the middle 80% of its filled states, over all its element's atoms, and its marks are the means around their 10% and 90% points. Its count includes its share of the bonds, so a formally empty shell has one too.", "In our tests against measurement (in arXiv:1505.05245 and arXiv:2007.11150), r²SCAN put the d states of Zn and Cd 1.6 to 3.2 eV too high.", "Energies are from the Fermi level, and states are counted down to −12 eV, or −17 for Zn 3d and Al 3p. A shell may have gaps between its marks, so its centre is a mean and needn't be a level. Weight in a distant band can pull a mark far out, and the centre too.", "Densities of states are of both spins, and are converged to about 5%, except beside narrow peaks and in dips. Those at the Fermi level are averaged over about 0.1 eV, so beside a steep edge they take in its tail."], "caution": "Some of these results are doubtful; see the notes after them.", "structure": {"cell": {"a": 14.505, "b": 2.865, "c": 7.858, "beta": 109.44}, "sites": [["Ag", "2a", 0, 0, 0], ["Zn", "2c", 0, 0, 0.5], ["Zn", "4i", 0.2002, 0, 0.6011], ["Zn", "4i", 0.3998, 0, 0.2062], ["Al", "4i", 0.2016, 0, 0.1002], ["Al", "4i", 0.399, 0, 0.6938]], "relaxed_in": "r²SCAN", "starting_structure": "a calculated one from the Alexandria database"}, "values": {"filled_shells": {"Ag 4d": {"electrons_per_atom": 9.8, "centre_eV": -5.9, "lower_mark_eV": -7.0, "upper_mark_eV": -4.5}, "Zn 3d": {"electrons_per_atom": 10.0, "centre_eV": -7.93, "lower_mark_eV": -8.4, "upper_mark_eV": -7.4}, "Al 3p": {"electrons_per_atom": 2.7, "centre_eV": -4.38, "lower_mark_eV": -8.7, "upper_mark_eV": -0.9}}, "states_at_the_fermi_level_per_eV_per_atom": 0.29, "mean_states_per_eV_per_atom_in_ranges_from_the_fermi_level": {"−1.5 to 0 eV": 0.3, "−0.3 to 0 eV": 0.3, "0 to 0.3 eV": 0.28, "0 to 1.5 eV": 0.3}, "shares_at_the_fermi_level_percent": {"Al 3p": 37, "Ag 4d": 2, "Zn 3d": 2, "the rest": 59}, "states_at_the_fermi_level_per_eV_per_atom_of_its_element": {"Ag 4d": 0.063, "Zn 3d": 0.011, "Al 3p": 0.26}}, "ground_state": {"method": "r²SCAN", "program": "our DFT code", "energy_above_hull_meV_per_atom": 46, "magnetic_order": "none"}, "notes_on_the_results": {"notes": ["Within 1.5 eV of the Fermi level the density of states, per eV and atom and averaged over about 0.1 eV, is highest (0.35) at the upper end of that range. Within 1.5 eV of the Fermi level it is lowest (0.26) at +0.35 eV.", "The rest of the states lies in shells that aren't named, such as most elements' outer s, or in no orbital, as between the atoms. At the Fermi level it is so large that the named shells are a poor description. Most metals' empty p shells aren't projected on, so their neighbours' counts and shares take in part of that weight."]}, "run_times": {"this_property": ["Our DFT code, r²SCAN single point with density of states (10 atoms, 845 k-points, 4,761-point k-mesh for the density of states): 44 s on 16 vCPUs (AMD EPYC)."]}}